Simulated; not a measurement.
{"formula": "SrTiO3", "space_group": "Pm-3m", "property": "the elastic constants, and the bulk, shear and Young's moduli", "method": {"name": "small strains, starting from the crystal as relaxed in PBE", "program": "our DFT code", "run_in": "PBE", "as_run": ["Our DFT code strained the relaxed crystal, in PBE."], "in_general": "The cell is strained slightly along each independent direction, its atoms are relaxed, and the elastic constants are read from the stresses, in the ground state's own method and magnetic order. The moduli are Hill's means for a dense polycrystal at 0 K. They say how a perfect crystal gives at first, and nothing of when it yields or breaks. Our DFT code, VASP or ABINIT gives the forces and stresses, and our own scripts fit the constants to them. Outside our DFT code they also relax the atoms, and they correct VASP's stress for its cutoff."}, "notes": ["Our DFT code strained the relaxed crystal, in PBE."], "values": {"bulk_modulus_in_GPa": 171, "shear_modulus_in_GPa": 109, "Young's_modulus_in_GPa": 269}, "structure": {"cell": {"a": 3.936}, "sites": [["Sr", "1a", 0, 0, 0], ["Ti", "1b", 0.5, 0.5, 0.5], ["O", "3c", 0, 0.5, 0.5]], "relaxed_in": "PBE", "starting_structure": "a measured one from the Crystallography Open Database"}, "notes_on_the_results": {"notes": ["Elastic constants in GPa (atoms relaxed under strains of about 1%): C₁₁ = 314, C₁₂ = 98.7, C₄₄ = 110.", "A polycrystal, by Hill's mean: bulk modulus 171 GPa, shear modulus 109 GPa, Young's modulus 269 GPa, Poisson's ratio 0.24."]}, "run_times": {"this_calculation": ["Our DFT code, PBE relaxation in a fixed cell for the elastic constants, 2 runs (5 atoms, 500 k-points, 1 step): 5 to 9 s each on 4 vCPUs (Intel Xeon)."]}}